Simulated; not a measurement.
{"formula": "Pu2ICl3", "space_group": "C2/m", "property": "Bader charges", "method": {"name": "r²SCAN+U (U = 1 eV on Pu), with Bader's analysis of the density", "program": "our DFT code", "known_error": "In our tests on over 100 crystals, our DFT code's and VASP's mean charges of an element differed by 0.01 e in the median, and by about 0.3 e at most, in perchlorates, where our DFT code's match a calculation with all the electrons."}, "notes": ["A Bader charge is not an oxidation state: in a salt it's usually smaller, and in an alloy it also counts how the atoms share the space.", "Our own script averages the atoms' charges, and gives any maximum of the density on a bond between two like atoms of a non-metal or metalloid to those atoms.", "The values leave out spin–orbit coupling.", "The remaining notes are on the crystal's structure and ground state.", "In our tests, r²SCAN+U put plutonium's dihalides, Pu₂Cl₅ and Pu₂Br₅ 40 to 110 meV per atom below mixtures of the metal and the trihalide. That is doubtful, since a study of the phase diagram of Pu and PuCl₃ found no lower chloride (Los Alamos report LADC-5728).", "The ground state's two gaps alone don't show whether spin–orbit coupling has inverted the bands.", "With spin–orbit coupling a gap in r²SCAN+U is usually too narrow, unless the bands are inverted, so it needn't be nearer the real one than the gap without.", "r²SCAN+U can choose the wrong magnetic order, or give one to a crystal that really has none."], "caution": "The crystal's structure or ground state is in some doubt; see the notes after the results.", "values": {"mean_charges_e": {"Pu": 1.54, "I": -0.73, "Cl": -0.78}, "mean_basin_volumes_Å3": {"Pu": 25.1, "I": 49.1, "Cl": 32.7}}, "structure": {"cell": {"a": 18.074, "b": 4.476, "c": 14.282, "beta": 126.11}, "sites": [["Pu", "4i", 0.1227, 0, 0.4417], ["Pu", "4i", 0.363, 0, 0.1431], ["I", "4i", 0.1025, 0, 0.6697], ["Cl", "4i", 0.1652, 0, 0.0005], ["Cl", "4i", 0.2681, 0, 0.4133], ["Cl", "4i", 0.4432, 0, 0.7219]], "relaxed_in": "r²SCAN+U (U = 1 eV on Pu)", "starting_structure": "a calculated one from the Alexandria database"}, "ground_state": {"method": "r²SCAN+U", "program": "our DFT code", "energy_above_hull_meV_per_atom": 32, "magnetic_order": "ferromagnetic"}, "notes_on_the_results": {"notes": ["The basins leave out 15% of the cell, where the density is under 0.001 electrons per bohr³.", "The remaining notes are on the crystal's structure and ground state.", "The lowest calculated mixture of competing phases rests on the fitted energy of Pu, with which that metal's compounds can be off by 1 eV for each of its atoms. Alloys and other metal-rich compounds of Pu are left out in r²SCAN+U, and one of them might lower the mixture.", "The ground state's moments on plutonium are the spins alone, without the orbital moments that spin–orbit coupling brings. The real moments on plutonium, and their order, may be quite different, or they may vanish."]}, "run_times": {"this_property": ["Our DFT code, r²SCAN+U single point with Bader charges (12 atoms, 80 k-points, spin-polarised): 44 s on 16 vCPUs (AMD EPYC)."]}}